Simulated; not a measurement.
{"formula": "Bi2ZnCrO6", "space_group": "P1", "property": "orbital make-up of the electronic states", "method": {"name": "r²SCAN+U (U = 1 eV on Cr), with Löwdin's projections of the states", "program": "our DFT code", "known_error": "In our tests on eleven compounds of Cr to Ni, VASP's U, which acts on other orbitals than our DFT code's, gave the d states 1 to 9 points more of the valence edge, in one made the lowest empty state another band's, and moved the d states' centre up by up to 0.4 eV and the anion's p down by up to 0.6 in the five where those were compared, while another choice of orbitals often changes a share by 10 to 60% of itself."}, "notes": ["Our DFT code projects the states on free atoms' orbitals, made orthogonal by Löwdin's method, and our own script averages over energy, so counts and shares are approximate.", "A shell's centre is the mean energy of the middle 80% of its filled states, over all its element's atoms, and its marks are the means around their 10% and 90% points. Its count includes its share of the bonds, so a formally empty shell has one too.", "What a shell has below the lowest energy that is counted, as in the 2s bands of N, O and F, is left out, so its count can be short.", "In our tests against measurement (in arXiv:1505.05245 and arXiv:2007.11150), r²SCAN put the d states of Zn and Cd 1.6 to 3.2 eV too high.", "Energies are from the valence-band top, and states are counted down to −12 eV, or −17 for Bi 6s and Zn 3d. A shell may have gaps between its marks, so its centre is a mean and needn't be a level. Weight in a distant band can pull a mark far out, and the centre too.", "The U lowers the filled states of the shell that it acts on and raises the empty ones, so these figures depend on its size.", "The shares of the highest filled and the lowest empty state are means over any states that are degenerate with them. Those within 0.3 eV can differ, since a flatter band nearby can outweigh that state.", "The rest of the states lies in shells that aren't named, such as most elements' outer s, or in no orbital, as between the atoms. Most metals' empty p shells aren't projected on, so their neighbours' counts and shares take in part of that weight.", "These states are calculated without spin–orbit coupling, which would split Bi 6p.", "The remaining notes are on the crystal's structure and ground state.", "r²SCAN+U can choose the wrong magnetic order, or give one to a crystal that really has none.", "With a U, an order of the d orbitals can distort a crystal far more than it really does."], "caution": "The crystal's structure or ground state is in some doubt; see the notes after the results.", "values": {"filled_shells": {"Bi 6s": {"electrons_per_atom": 1.8, "centre_eV": -8.85, "lower_mark_eV": -10.3, "upper_mark_eV": -1.9}, "Bi 6p": {"electrons_per_atom": 1.4, "centre_eV": -4.08, "lower_mark_eV": -6.1, "upper_mark_eV": -1.5}, "Zn 3d": {"electrons_per_atom": 9.9, "centre_eV": -5.22, "lower_mark_eV": -6.1, "upper_mark_eV": -2.9}, "Cr 3d": {"electrons_per_atom": 3.9, "centre_eV": -3.29, "lower_mark_eV": -5.9, "upper_mark_eV": -0.5}, "O 2p": {"electrons_per_atom": 5.0, "centre_eV": -3.31, "lower_mark_eV": -6.1, "upper_mark_eV": -1.2}}, "shares_within_0.3_eV_of_the_valence_band_top_percent": {"O 2p": 53, "Cr 3d": 34, "Bi 6p": 4, "Bi 6s": 4, "Zn 3d": 1, "the rest": 3}, "shares_within_0.3_eV_of_the_conduction_band_bottom_percent": {"Cr 3d": 59, "O 2p": 32, "Bi 6p": 4, "Zn 3d": 1, "the rest": 4}, "shares_of_the_highest_filled_state_percent": {"O 2p": 55, "Cr 3d": 32, "Bi 6s": 5, "Bi 6p": 4, "Zn 3d": 1, "the rest": 3}, "shares_of_the_lowest_empty_state_percent": {"Cr 3d": 61, "O 2p": 30, "Bi 6p": 6, "the rest": 3}, "other_spins_edge_below_the_valence_band_top_eV": 0.6, "other_spins_edge_above_the_conduction_band_bottom_eV": 1.61, "top_and_bottom_have_opposite_spins": false}, "structure": {"cell": {"a": 5.391, "b": 5.468, "c": 5.691, "alpha": 117.17, "beta": 117.55, "gamma": 90.11}, "sites": [["Bi", "1a", 0, 0, 0], ["Bi", "1a", 0.4728, 0.501, 0.971], ["Zn", "1a", 0.723, 0.1921, 0.4595], ["Cr", "1a", 0.1701, 0.6426, 0.3863], ["O", "1a", 0.3279, 0.8287, 0.7936], ["O", "1a", 0.3781, 0.3447, 0.389], ["O", "1a", 0.4111, 0.8259, 0.3299], ["O", "1a", 0.8534, 0.3712, 0.2764], ["O", "1a", 0.8893, 0.8638, 0.2877], ["O", "1a", 0.9951, 0.3651, 0.8997]], "relaxed_in": "r²SCAN+U (U = 1 eV on Cr)", "starting_structure": "a calculated one from the Alexandria database"}, "ground_state": {"method": "r²SCAN+U", "program": "our DFT code", "energy_above_hull_meV_per_atom": 86, "magnetic_order": "ferromagnetic"}, "notes_on_the_results": {"notes": ["The remaining notes are on the crystal's structure and ground state.", "The crystal's relaxation began in space group R3 with 10 atoms in the primitive cell, and didn't keep that symmetry.", "The electrons with a U may settle in several states, and this is the lowest that a search found in this cell.", "In our tests on oxides of tetravalent or pentavalent Cr, so narrow a gap in r²SCAN with a U was typically a quarter of HSE06's. So it may be several times too narrow, though the only one that we could set against measurement was too wide."]}, "run_times": {"this_property": ["Our DFT code, r²SCAN+U single point with density of states (20 atoms, 144 k-points, 770-point k-mesh for the density of states, spin-polarised): 6.0 min on 16 vCPUs (AMD EPYC)."]}}